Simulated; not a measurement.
{"formula": "Y4SnAsTe2", "space_group": "P2/m", "property": "plasma frequency and Fermi velocity", "method": {"name": "r²SCAN+rVV10", "program": "The DFT code and BoltzTraP2 26.3.1", "known_error": "In our tests on 28 metals, its plasma frequencies missed the measured ones by 13% in the median and were mostly too high, most of all in the magnets Fe and FeSn, at 1.7 and 2.6 times the measured."}, "notes": ["BoltzTraP2 interpolated the bands from 660 irreducible k-points. The sums over the Fermi surface are at 300 K, without spin–orbit coupling. The plasma frequency is Drude's, unscreened. All electrons are taken to have one mean free path λ, which isn't calculated. Correlations that make electrons heavier are left out."], "structure": {"cell": {"a": 7.441, "b": 4.287, "c": 7.505, "beta": 109.34}, "sites": [["Y", "2m", 0.2643, 0, 0.7756], ["Y", "2n", 0.2506, 0.5, 0.2307], ["Sn", "1a", 0, 0, 0], ["As", "1e", 0.5, 0.5, 0], ["Te", "1f", 0, 0.5, 0.5], ["Te", "1g", 0.5, 0, 0.5]], "relaxed_in": "r²SCAN+rVV10", "starting_structure": "a calculated one from the Alexandria database"}, "values": {"plasma_frequency_eV": 3.47, "rms_fermi_velocity_1e5_m_per_s": 7.1, "resistivity_times_mean_free_path_1e-16_ohm_m2": 29.1, "lowest_plasma_frequency_eV": 3.29, "highest_plasma_frequency_eV": 3.59, "resistivity_times_mean_free_path_along_best_axis_1e-16_ohm_m2": 27.3, "resistivity_times_mean_free_path_along_worst_axis_1e-16_ohm_m2": 31.3}, "ground_state": {"method": "r²SCAN+rVV10", "program": "dft", "energy_above_hull_meV_per_atom": 16, "magnetic_order": "none"}, "notes_on_the_results": {"notes": ["The plasma frequency is 3.59 eV along b, 3.53 at 12° from a and 3.29 at 12° from the normal to the ab plane, with a root mean square of 3.47. On their own k-mesh, these sums have 0.26 states per eV and atom at the Fermi level.", "The resistivity times λ is 27.3 × 10⁻¹⁶ Ω m² along b, 28.9 at 2° from a and 31.3 at 2° from the normal to the ab plane, with a harmonic mean of 29.1."]}, "run_times": {"this_property": ["r²SCAN+rVV10 single point with band energies, 5 runs (8 atoms, 224 k-points): from 11 s (bands at 100 k-points) to 21 s (bands at 320 k-points) on 16 vCPUs (AMD EPYC), summing to 74 s.", "BoltzTraP2, band interpolation and Boltzmann transport, 3 runs (8 atoms, 2 bands): from 2 s (275 irreducible k-points) to 3 s (660 irreducible k-points) on 4 vCPUs (AMD EPYC), summing to 8 s.", "Together these used 20 vCPU-minutes."]}}